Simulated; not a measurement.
{"material": "CuZn(110) on LiCl(001) (rock salt structure)", "family": "metal films on oxides and halides", "design": {"metal": "CuZn(110)", "substrate": "LiCl(001)"}, "interface": "CuZn(110) on LiCl(001) (rock salt structure)", "metal_structure": "caesium chloride", "model": "A clean film on a clean face, at 0 K. It is strained to a common cell with at least six of its atoms to a layer, and never to a smaller one or a multiple of that, even where the two lattices match, so it usually meets the face at many different sites. The work of adhesion is the work to part them, or twice the metal's surface energy if that is less. The contact angle follows from it by the Young–Dupré equation.", "method": "r²SCAN+rVV10 with PAW, in the DFT code. The learned potential PET-MAD searched for the face's reconstruction and the film's placing, and DFT relaxed the lowest that it found, with the ceramic's lower half held and the film's outer layers rigid. There is no dipole correction. Each material's crystal, the ceramic's surface energy and the metal's were calculated once beforehand, and aren't among this design's timed runs. The crystals are from the DFT code, and a surface energy whose method isn't given above is from the DFT code.", "check_against_measurements": {"summary": "The work of adhesion was compared with published wetting, mostly read at second hand (Harding 1970, Ogino 1973, Li 1992, Gladkikh 2015, and others). Nearly all is of liquid drops, whose works were divided by 0.78, the median ratio of the liquids' measured tensions to the calculated surface energies. On 46 pairs, changes were 0.73 J/m² off, against 0.84 for predicting none, but changes of substrate alone were no better than predicting none, and Fe, Co and Ni on silica came out about 1 J/m² too low. So the least change is supported only for a change of metal. A single contact angle, fitted to all pairs, does better, at 0.60. Pairs that reacted in the laboratory were left out, though some are allowed here, such as Ti on MgO. The angle was not scored, and the height and the barrier are unchecked. Three pairs that were found later, on Y₂O₃ and BaTiO₃, were missed by 0.4 to 0.6 J/m², and leave those figures nearly as they are. Only 16 of the listed crystals were compared, so the rest are unchecked, as are films of Sb, Bi and compounds.", "properties": {"work of adhesion": {"bar": "missed, with an error in a change of 0.73 J/m² where at most 0.45 was allowed, and 73% of signs right where 80% were needed", "least_change_taken_as_resolved": "0.8 J/m²"}}, "failed": {"a work of adhesion's change between two substrates": "an error in a change of 0.68 J/m², against a bar of 0.45 and 0.60 for predicting no change"}}, "warnings": ["The film is perfectly ordered, and none of its elements is let gather at a face. Its contact angle is only formal."], "work_of_adhesion_J_per_m2": 0.3, "work_to_part_J_per_m2": 0.3, "work_to_part_before_sides_relax_J_per_m2": 0.31, "work_to_part_by_PET_MAD_J_per_m2": 0.13, "given_back_as_sides_relax_J_per_m2": {"film": 0.01, "ceramic": 0.01}, "contact_angle_degrees": 145, "metal_surface_energy_J_per_m2": 1.61, "ceramic_surface_energy_mean_of_both_faces_J_per_m2": 0.29, "first_layer_above_highest_ceramic_atom_angstrom": 3.29, "first_layer_to_nearest_ceramic_atom": {"Cu–Cl": {"least_angstrom": 3.61, "mean_angstrom": 3.8, "film_atoms": 9, "film_atoms_near_the_least": 7, "near_means_within_angstrom": 0.35}, "Cu–Li": {"least_angstrom": 3.58, "mean_angstrom": 3.86, "film_atoms": 9, "film_atoms_near_the_least": 4, "near_means_within_angstrom": 0.35}, "Zn–Cl": {"least_angstrom": 3.0, "mean_angstrom": 3.52, "film_atoms": 9, "film_atoms_near_the_least": 3, "near_means_within_angstrom": 0.35}, "Zn–Li": {"least_angstrom": 3.54, "mean_angstrom": 3.66, "film_atoms": 9, "film_atoms_near_the_least": 8, "near_means_within_angstrom": 0.35}}, "in_the_top_angstrom_of_a_cell_of_the_bare_face": "1 Cl and 1 Li", "area_angstrom2": 103.2, "film_principal_strains": [0.0091, -0.0486], "angle_as_laid_between_film_shortest_in_plane_bond_and_face_shortest_repeat_degrees": 24.4, "k_mesh": [5, 2, 1], "electron_barrier_with_HSE06_edges_eV": 4.35, "ceramic_HSE06_gap_on_its_mesh_eV": 7.9, "barrier_range_over_the_middle_atoms_eV": 0.2, "barrier_definition": "The bulk's HSE06 conduction edge, lined up on the electrostatic potential at the slab's middle atoms, less the slab's r²SCAN+rVV10 Fermi level. The range is the span of those atoms' line-ups. That span is between single sites of a thin, relaxed slab, and isn't the mean's error. In 173 test designs the innermost atoms alone moved the mean by at most about 0.25 eV.", "crystals": ["LiCl is indexed in Fm-3m, with a = 5.080 Å, as DFT relaxed it. It started from the Crystallography Open Database's entry 1010326, which PET-MAD relaxed first.", "CuZn is indexed in Pm-3m, with a = 2.906 Å, as DFT relaxed it. It started from the Crystallography Open Database's entry 9008814, which PET-MAD relaxed first."], "structure_relaxed_by_PET_MAD": {"cell_angstrom": [[3.592, 3.592, 0.0], [-14.368, 14.368, 0.0], [0.0, 0.0, 28.436]], "elements": ["Cl", "Cl", "Cl", "Cl", "Cl", "Cl", "Cl", "Cl", "Li", "Li", "Li", "Li", "Li", "Li", "Li", "Li", "Cl", "Cl", "Cl", "Cl", "Cl", "Cl", "Cl", "Cl", "Li", "Li", "Li", "Li", "Li", "Li", "Li", "Li", "Cl", "Cl", "Cl", "Cl", "Cl", "Cl", "Cl", "Cl", "Li", "Li", "Li", "Li", "Li", "Li", "Li", "Li", "Cl", "Cl", "Cl", "Cl", "Cl", "Cl", "Cl", "Cl", "Li", "Li", "Li", "Li", "Li", "Li", "Li", "Li", "Zn", "Zn", "Zn", "Zn", "Zn", "Zn", "Zn", "Zn", "Zn", "Cu", "Cu", "Cu", "Cu", "Cu", "Cu", "Cu", "Cu", "Cu", "Zn", "Zn", "Zn", "Zn", "Zn", "Zn", "Zn", "Zn", "Zn", "Cu", "Cu", "Cu", "Cu", "Cu", "Cu", "Cu", "Cu", "Cu", "Zn", "Zn", "Zn", "Zn", "Zn", "Zn", "Zn", "Zn", "Zn", "Cu", "Cu", "Cu", "Cu", "Cu", "Cu", "Cu", "Cu", "Cu", "Zn", "Zn", "Zn", "Zn", "Zn", "Zn", "Zn", "Zn", "Zn", "Cu", "Cu", "Cu", "Cu", "Cu", "Cu", "Cu", "Cu", "Cu"], "positions_angstrom": [[-8.981, 12.569, 5.5], [-8.981, 16.161, 5.5], [-5.389, 8.977, 5.5], [-5.389, 12.569, 5.5], [-1.797, 5.385, 5.5], [-1.797, 8.977, 5.5], [-12.573, 16.161, 5.5], [1.795, 5.385, 5.5], [-7.186, 14.365, 5.667], [-10.778, 14.365, 5.667], [-3.594, 10.773, 5.667], [-7.186, 10.773, 5.667], [-0.002, 7.181, 5.667], [-3.594, 7.181, 5.667], [-10.778, 17.957, 5.667], [-0.002, 3.589, 5.667], [-10.776, 10.776, 8.105], [-10.776, 14.368, 8.105], [-7.184, 7.184, 8.105], [-7.184, 10.776, 8.105], [-3.592, 3.592, 8.105], [-3.592, 7.184, 8.105], [0.0, 0.0, 8.105], [-0.0, 3.592, 8.105], [-8.98, 12.572, 8.105], [-12.572, 12.572, 8.105], [-5.388, 8.98, 8.105], [-8.98, 8.98, 8.105], [-1.796, 5.388, 8.105], [-5.388, 5.388, 8.105], [1.796, 1.796, 8.105], [-1.796, 1.796, 8.105], [-8.992, 12.564, 10.676], [-12.594, 12.563, 10.7], [-5.379, 8.987, 10.674], [-8.982, 8.979, 10.664], [-1.775, 5.395, 10.714], [-5.371, 5.4, 10.694], [1.775, 1.794, 10.719], [-1.793, 1.798, 10.729], [-10.787, 10.768, 10.664], [-10.789, 14.35, 10.688], [-7.177, 7.196, 10.665], [-7.187, 10.776, 10.666], [-3.585, 3.617, 10.696], [-3.584, 7.209, 10.682], [-0.012, -0.011, 10.684], [-0.001, 3.6, 10.65], [-7.193, 14.328, 13.274], [-10.792, 14.311, 13.291], [-3.59, 10.806, 13.272], [-7.188, 10.769, 13.258], [0.016, 7.234, 13.314], [-3.582, 7.242, 13.294], [3.57, 3.554, 13.337], [0.003, 3.6, 13.383], [-8.979, 12.525, 13.111], [-8.985, 16.088, 13.156], [-5.393, 9.023, 13.111], [-5.392, 12.564, 13.088], [-1.8, 5.459, 13.168], [-1.794, 9.062, 13.149], [1.788, 1.744, 13.174], [1.79, 5.402, 13.19], [-2.716, 4.047, 16.462], [0.095, 3.671, 16.329], [-1.899, 8.04, 16.533], [-7.46, 8.883, 16.516], [-4.68, 8.466, 16.535], [-6.671, 12.874, 16.516], [-12.228, 13.712, 16.517], [-9.453, 13.294, 16.531], [-11.406, 17.71, 16.411], [-0.921, 5.828, 16.782], [-1.707, 1.876, 16.78], [-3.7, 6.245, 16.743], [-5.655, 10.674, 16.726], [-6.461, 6.662, 16.713], [-8.481, 11.084, 16.731], [-10.43, 15.512, 16.765], [-11.257, 11.499, 16.722], [-13.192, 15.917, 16.782], [-2.3, 6.056, 18.826], [0.509, 5.674, 18.834], [-5.088, 6.462, 18.806], [-7.067, 10.866, 18.792], [-4.272, 10.46, 18.796], [-9.862, 11.27, 18.802], [-11.843, 15.667, 18.837], [-9.043, 15.27, 18.816], [-14.648, 16.052, 18.82], [-1.274, 3.869, 18.674], [-12.86, 17.853, 18.655], [-4.092, 4.26, 18.727], [-6.074, 8.665, 18.75], [-3.291, 8.251, 18.744], [-8.862, 9.069, 18.744], [-10.84, 13.478, 18.737], [-8.06, 13.065, 18.744], [-13.645, 13.87, 18.711], [-2.676, 4.088, 20.881], [0.117, 3.689, 20.881], [-1.878, 8.079, 20.881], [-7.466, 8.877, 20.881], [-4.672, 8.478, 20.881], [-6.668, 12.868, 20.881], [-12.255, 13.666, 20.881], [-9.461, 13.267, 20.881], [-11.457, 17.658, 20.881], [-0.88, 5.884, 20.881], [-1.679, 1.893, 20.881], [-3.674, 6.283, 20.881], [-5.67, 10.673, 20.881], [-6.468, 6.682, 20.881], [-8.464, 11.072, 20.881], [-10.459, 15.462, 20.881], [-11.257, 11.471, 20.881], [-13.253, 15.862, 20.881], [-2.277, 6.083, 22.936], [0.516, 5.684, 22.936], [-5.071, 6.482, 22.936], [-7.067, 10.873, 22.936], [-4.273, 10.474, 22.936], [-9.86, 11.272, 22.936], [-11.856, 15.662, 22.936], [-9.062, 15.263, 22.936], [-14.65, 16.061, 22.936], [-1.28, 3.888, 22.936], [-12.854, 17.857, 22.936], [-4.073, 4.287, 22.936], [-6.069, 8.678, 22.936], [-3.275, 8.278, 22.936], [-8.863, 9.077, 22.936], [-10.858, 13.467, 22.936], [-8.064, 13.068, 22.936], [-13.652, 13.866, 22.936]]}, "structure_relaxed_by_DFT": {"cell_angstrom": [[3.592, 3.592, 0.0], [-14.368, 14.368, 0.0], [0.0, 0.0, 28.436]], "elements": ["Cl", "Cl", "Cl", "Cl", "Cl", "Cl", "Cl", "Cl", "Li", "Li", "Li", "Li", "Li", "Li", "Li", "Li", "Cl", "Cl", "Cl", "Cl", "Cl", "Cl", "Cl", "Cl", "Li", "Li", "Li", "Li", "Li", "Li", "Li", "Li", "Cl", "Cl", "Cl", "Cl", "Cl", "Cl", "Cl", "Cl", "Li", "Li", "Li", "Li", "Li", "Li", "Li", "Li", "Cl", "Cl", "Cl", "Cl", "Cl", "Cl", "Cl", "Cl", "Li", "Li", "Li", "Li", "Li", "Li", "Li", "Li", "Zn", "Zn", "Zn", "Zn", "Zn", "Zn", "Zn", "Zn", "Zn", "Cu", "Cu", "Cu", "Cu", "Cu", "Cu", "Cu", "Cu", "Cu", "Zn", "Zn", "Zn", "Zn", "Zn", "Zn", "Zn", "Zn", "Zn", "Cu", "Cu", "Cu", "Cu", "Cu", "Cu", "Cu", "Cu", "Cu", "Zn", "Zn", "Zn", "Zn", "Zn", "Zn", "Zn", "Zn", "Zn", "Cu", "Cu", "Cu", "Cu", "Cu", "Cu", "Cu", "Cu", "Cu", "Zn", "Zn", "Zn", "Zn", "Zn", "Zn", "Zn", "Zn", "Zn", "Cu", "Cu", "Cu", "Cu", "Cu", "Cu", "Cu", "Cu", "Cu"], "positions_angstrom": [[-8.981, 12.569, 5.5], [-8.981, 16.161, 5.5], [-5.389, 8.977, 5.5], [-5.389, 12.569, 5.5], [-1.797, 5.385, 5.5], [-1.797, 8.977, 5.5], [-12.573, 16.161, 5.5], [1.795, 5.385, 5.5], [-7.186, 14.365, 5.667], [-10.778, 14.365, 5.667], [-3.594, 10.773, 5.667], [-7.186, 10.773, 5.667], [-0.002, 7.181, 5.667], [-3.594, 7.181, 5.667], [-10.778, 17.957, 5.667], [-0.002, 3.589, 5.667], [-10.776, 10.776, 8.105], [-10.776, 14.368, 8.105], [-7.184, 7.184, 8.105], [-7.184, 10.776, 8.105], [-3.592, 3.592, 8.105], [-3.592, 7.184, 8.105], [0.0, 0.0, 8.105], [0.0, 3.592, 8.105], [-8.98, 12.572, 8.105], [-12.572, 12.572, 8.105], [-5.388, 8.98, 8.105], [-8.98, 8.98, 8.105], [-1.796, 5.388, 8.105], [-5.388, 5.388, 8.105], [1.796, 1.796, 8.105], [-1.796, 1.796, 8.105], [-8.99, 12.566, 10.632], [-12.589, 12.567, 10.651], [-5.38, 8.984, 10.627], [-8.982, 8.978, 10.625], [-1.778, 5.391, 10.665], [-5.373, 5.394, 10.642], [1.781, 1.794, 10.672], [-1.792, 1.797, 10.678], [-10.783, 10.765, 10.672], [-10.786, 14.354, 10.685], [-7.178, 7.191, 10.669], [-7.185, 10.774, 10.665], [-3.581, 3.605, 10.69], [-3.583, 7.197, 10.68], [-0.01, -0.01, 10.69], [0.003, 3.595, 10.68], [-7.188, 14.338, 13.2], [-10.784, 14.329, 13.217], [-3.588, 10.797, 13.193], [-7.185, 10.77, 13.185], [0.016, 7.218, 13.238], [-3.587, 7.222, 13.209], [3.574, 3.568, 13.257], [0.005, 3.6, 13.29], [-8.976, 12.526, 13.083], [-8.979, 16.098, 13.119], [-5.392, 9.012, 13.075], [-5.386, 12.563, 13.072], [-1.803, 5.451, 13.144], [-1.795, 9.042, 13.102], [1.804, 1.747, 13.157], [1.794, 5.402, 13.166], [-2.697, 4.054, 16.412], [0.11, 3.677, 16.291], [-1.888, 8.048, 16.502], [-7.468, 8.871, 16.479], [-4.678, 8.461, 16.503], [-6.661, 12.874, 16.481], [-12.241, 13.693, 16.481], [-9.454, 13.284, 16.504], [-11.433, 17.682, 16.364], [-0.895, 5.841, 16.735], [-1.685, 1.88, 16.74], [-3.682, 6.25, 16.714], [-5.67, 10.666, 16.692], [-6.47, 6.661, 16.694], [-8.46, 11.08, 16.693], [-10.449, 15.494, 16.725], [-11.253, 11.49, 16.702], [-13.233, 15.892, 16.739], [-2.279, 6.071, 18.774], [0.522, 5.682, 18.782], [-5.082, 6.465, 18.759], [-7.064, 10.873, 18.748], [-4.28, 10.462, 18.749], [-9.849, 11.283, 18.753], [-11.858, 15.666, 18.78], [-9.052, 15.276, 18.766], [-14.653, 16.058, 18.78], [-1.26, 3.882, 18.608], [-12.865, 17.856, 18.593], [-4.064, 4.274, 18.661], [-6.084, 8.665, 18.69], [-3.289, 8.259, 18.686], [-8.858, 9.078, 18.69], [-10.848, 13.482, 18.679], [-8.045, 13.08, 18.687], [-13.668, 13.872, 18.644], [-2.676, 4.086, 20.832], [0.118, 3.687, 20.832], [-1.878, 8.077, 20.832], [-7.465, 8.875, 20.832], [-4.671, 8.476, 20.832], [-6.667, 12.866, 20.832], [-12.254, 13.665, 20.832], [-9.461, 13.266, 20.832], [-11.456, 17.656, 20.832], [-0.88, 5.882, 20.832], [-1.678, 1.891, 20.832], [-3.674, 6.281, 20.832], [-5.669, 10.671, 20.832], [-6.467, 6.68, 20.832], [-8.463, 11.07, 20.832], [-10.458, 15.461, 20.832], [-11.257, 11.47, 20.832], [-13.252, 15.86, 20.832], [-2.277, 6.082, 22.887], [0.517, 5.682, 22.887], [-5.07, 6.481, 22.887], [-7.066, 10.871, 22.887], [-4.272, 10.472, 22.887], [-9.86, 11.27, 22.887], [-11.855, 15.66, 22.887], [-9.062, 15.261, 22.887], [-14.649, 16.059, 22.887], [-1.279, 3.887, 22.887], [-12.853, 17.855, 22.887], [-4.073, 4.286, 22.887], [-6.068, 8.676, 22.887], [-3.274, 8.277, 22.887], [-8.862, 9.075, 22.887], [-10.858, 13.465, 22.887], [-8.064, 13.066, 22.887], [-13.651, 13.864, 22.887]]}, "run_times": ["search of a film's placings with PET-MAD (136 atoms): 76 s on 16 vCPUs (AMD EPYC).", "r²SCAN+rVV10 relaxation of a slab, 5 runs (64 to 136 atoms): 49 to 329 s each on 16 vCPUs (AMD EPYC, Intel Xeon).", "r²SCAN+rVV10 relaxation of a joined cell (136 atoms): 581 s on 16 vCPUs (Intel Xeon).", "r²SCAN+rVV10 relaxation of a bare slab, 2 runs (64 atoms): 29 to 41 s each on 16 vCPUs (AMD EPYC).", "r²SCAN+rVV10 relaxation of a bare film in the DFT code, 2 runs (72 atoms): 91 to 113 s each on 16 vCPUs (AMD EPYC).", "r²SCAN+rVV10 single point of a crystal (2 atoms): 4 s on 16 vCPUs (Intel Xeon).", "HSE06 single point of a crystal (2 atoms): 7 s on 16 vCPUs (Intel Xeon).", "r²SCAN+rVV10 single point of a joined cell (136 atoms): 62 s on 16 vCPUs (AMD EPYC)."]}